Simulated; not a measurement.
{"formula": "CsSrSbSe4", "space_group": "P2_1/m", "property": "orbital make-up of the electronic states", "method": {"name": "r²SCAN+rVV10, with Löwdin's projections of the states", "program": "our DFT code", "known_error": "In our tests on 61 crystals, our DFT code and VASP agreed within 0.05 eV on a centre and 1 point on a share nine times in ten, but another choice of orbitals often changes a share by 10 to 60% of itself, and typically moves a centre by 0.1 eV, or by 0.3 for an early metal's d and 0.7 for a metal's p."}, "notes": ["Our DFT code projects the states on free atoms' orbitals, made orthogonal by Löwdin's method, and our own script averages over energy, so counts and shares are approximate.", "A shell's centre is the mean energy of the middle 80% of its filled states, over all its element's atoms, and its marks are the means around their 10% and 90% points. Its count includes its share of the bonds, so a formally empty shell has one too.", "Energies are from the valence-band top, and states are counted down to −17 eV. A shell may have gaps between its marks, so its centre is a mean and needn't be a level. Weight in a distant band can pull a mark far out, and the centre too.", "The shares of the highest filled and the lowest empty state are means over any states that are degenerate with them. Those within 0.3 eV can differ, since a flatter band nearby can outweigh that state.", "The rest of the states lies in shells that aren't named, such as most elements' outer s, or in no orbital, as between the atoms. Most metals' empty p shells aren't projected on, so their neighbours' counts and shares take in part of that weight.", "The empty d shell of Sr is projected on for the shares, and not for the counts.", "The empty d shell of Cs isn't projected on, so the other atoms' shares take in part of that weight.", "The d shell of Sr is wide enough to take in part of the neighbours' states, so its weight in the filled states can be too high.", "These states are calculated without spin–orbit coupling, which would split Cs 5p, Sb 5p and Se 4p.", "The remaining notes are on the crystal's structure and ground state.", "The gap in r²SCAN+rVV10 is typically 20 to 30% too narrow, by our tests."], "structure": {"cell": {"a": 7.22, "b": 7.299, "c": 9.674, "beta": 108.09}, "sites": [["Cs", "2e", 0.2422, 0.25, 0.4376], ["Sr", "2e", 0.2623, 0.25, 0.9457], ["Sb", "2e", 0.7079, 0.25, 0.8208], ["Se", "2e", 0.9062, 0.25, 0.6539], ["Se", "2e", 0.9154, 0.25, 0.0782], ["Se", "4f", 0.483, 0.5154, 0.7812]], "relaxed_in": "r²SCAN+rVV10", "starting_structure": "a calculated one from the Alexandria database"}, "values": {"filled_shells": {"Cs 5p": {"electrons_per_atom": 6.0, "centre_eV": -7.78, "lower_mark_eV": -8.0, "upper_mark_eV": -7.6}, "Sb 5s": {"electrons_per_atom": 1.4, "centre_eV": -10.27, "lower_mark_eV": -13.6, "upper_mark_eV": -7.6}, "Sb 5p": {"electrons_per_atom": 2.7, "centre_eV": null, "lower_mark_eV": null, "upper_mark_eV": -3.2}, "Se 4p": {"electrons_per_atom": 4.8, "centre_eV": -1.54, "lower_mark_eV": -4.2, "upper_mark_eV": -0.5}}, "shares_within_0.3_eV_of_the_valence_band_top_percent": {"Se 4p": 95, "Sr 4d": 3, "the rest": 2}, "shares_within_0.3_eV_of_the_conduction_band_bottom_percent": {"Se 4p": 60, "Sb 5s": 27, "Sr 4d": 4, "Sb 5p": 1, "the rest": 9}, "shares_of_the_highest_filled_state_percent": {"Se 4p": 96, "Sr 4d": 2, "the rest": 3}, "shares_of_the_lowest_empty_state_percent": {"Se 4p": 59, "Sb 5s": 29, "Sr 4d": 5, "the rest": 7}}, "ground_state": {"method": "r²SCAN+rVV10", "program": "our DFT code", "energy_above_hull_meV_per_atom": 21, "magnetic_order": "none"}, "notes_on_the_results": {"notes": ["Part of Sb 5p lies far down, among the s bands, which pull its lower mark down to −12.1 eV, and can pull its centre too, which comes out at −5.21 eV, so neither is given as a value.", "The highest energy at which Cs 5p holds most of the states is −7.46 eV, and the next band begins 3.30 eV above that."]}, "run_times": {"this_property": ["Our DFT code, r²SCAN+rVV10 single point with density of states, 2 runs (14 atoms, 48 k-points, 384-point k-mesh for the density of states): 1.7 min each on 16 vCPUs (Intel Xeon).", "Of these, the runs added for the analysis of the shells (methods run: r²SCAN+rVV10) used 28 vCPU-minutes.", "Of these, the runs added for the analysis of the band edges (methods run: r²SCAN+rVV10) used 27 vCPU-minutes.", "A calculation may also rest on runs that weren't added for it."]}}